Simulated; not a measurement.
{"formula": "FeP3O9", "space_group": "P-1", "property": "relaxed structure and formation energy", "method": {"name": "r²SCAN+U (U = 2.5 eV on Fe)", "program": "dft", "known_error": "On oxides and halides with a U in our tests, it missed measured formation enthalpies by 0.03 eV per atom and volumes by 1% on average. Its competing phases and elements may have used any of our builds. Put on one zero, their energies agreed within 0.13 meV per atom in nine of ten, but about one magnetic run in fifty ended in another state."}, "notes": ["A learned potential took the relaxation's first steps, and DFT finished it. No distortion of lower symmetry was looked for, except any that an order of spins or orbitals brings, so the crystal may be unstable against one.", "The hull is built from a list of measured and predicted phases of these elements, in the same method. Most of those were relaxed by a learned potential and then loosely by DFT, which in a few left the potential's cell as it was.", "The energies of the metals with a U, and of O₂, F₂ and Cl₂, each have a shift that is fitted to measured formation enthalpies.", "A label such as P1 counts that element's sites, in the structure's order.", "The formation energy is relative to Fe's fitted energy, black P (measured enthalpies usually start from red P or else from white P, which lies higher) and O₂'s fitted energy.", "Its gap is called direct or indirect in the zone of the magnetic cell, which is twice as large as the crystal's primitive cell and folds its bands.", "In our tests on oxides, the gap in r²SCAN with a U missed measured ones by 0.5 eV on average, and was about as often too wide as too narrow.", "r²SCAN+U can choose the wrong magnetic order, or give one to a crystal that really has none."], "values": {"formation_energy_eV_per_atom": -2.243, "energy_above_hull_meV_per_atom": 59, "band_gap_eV": 2.28, "gap_is_direct": false, "least_direct_gap_eV": 2.32, "density_g_per_cm3": 3.07, "volume_Å3_per_atom": 12.17, "magnetic_order": "antiferromagnetic", "kind_of_order_is_decided_in_this_method": true, "net_moment_μB_per_formula_unit": 0.0, "dimensions_of_bonding": 3, "is_polar": false, "nearest_neighbours_Å": {"P–O": 1.45, "Fe–O": 1.92}, "neighbours": {"Fe": "6 O at 1.92 to 2.18 Å [FeO₆ octahedron, uneven bonds, angles 77 to 104°]", "P1, P2 and P3": "4 O at 1.45 to 1.63 Å", "O1, O2, O4 and O8": "1 P at 1.48 to 1.51 Å and 1 Fe at 1.92 to 2.01 Å (P–O–Fe 133 to 159°)", "O3": "1 P at 1.53 Å and 2 Fe at 2.15 and 2.18 Å", "O5, O6 and O7": "2 P at 1.56 to 1.63 Å (129 to 137° apart)", "O9": "1 P at 1.45 Å"}, "shortest_distances_of_other_pairs_Å": {"Fe–Fe": 3.39}, "lowest_mixture_of_other_formulas": [{"formula": "Fe4(P2O7)3", "space_group": "P2_1/c", "share_of_atoms": 0.596, "formation_energy_eV_per_atom": -2.243, "structure_is_from": "the Materials Project"}, {"formula": "P2O5", "space_group": "Pnma", "share_of_atoms": 0.404, "formation_energy_eV_per_atom": -2.224, "structure_is_from": "the Materials Project"}], "energy_above_that_mixture_meV_per_atom": -8}, "measured": ["Measured on Fe(PO3)3 (amorphous): density 2.8 g/cm³ (melt-quenched glass).", "Measured on FeP3O9 (Cc): volume 12.08 Å³/atom (diffraction)."], "structure": {"cell": {"a": 6.509, "b": 6.937, "c": 7.292, "alpha": 74.26, "beta": 86.77, "gamma": 90.62}, "sites": [["Fe", "2i", 0.1472, 0.0992, 0.1376], ["P", "2i", 0.1295, 0.7584, 0.5473], ["P", "2i", 0.3349, 0.4029, 0.7595], ["P", "2i", 0.3522, 0.9825, 0.7722], ["O", "2i", 0.0579, 0.2372, 0.325], ["O", "2i", 0.1096, 0.8362, 0.3377], ["O", "2i", 0.1695, 0.9373, 0.9193], ["O", "2i", 0.1767, 0.3344, 0.9258], ["O", "2i", 0.2103, 0.5407, 0.5867], ["O", "2i", 0.3093, 0.8886, 0.6033], ["O", "2i", 0.3644, 0.213, 0.6692], ["O", "2i", 0.4463, 0.0881, 0.1534], ["O", "2i", 0.4692, 0.5037, 0.2232]], "relaxed_in": "r²SCAN+U (U = 2.5 eV on Fe)", "before_relaxation": {"source": "a calculated one from the Alexandria database", "space_group": "P-1", "cell": {"a": 6.598, "b": 7.059, "c": 7.412, "alpha": 73.71, "beta": 86.6, "gamma": 89.83}, "sites": [["Fe", "2i", 0.1474, 0.0943, 0.1381], ["P", "2i", 0.1315, 0.7599, 0.5536], ["P", "2i", 0.3336, 0.398, 0.7634], ["P", "2i", 0.3509, 0.9832, 0.774], ["O", "2i", 0.0551, 0.2366, 0.3195], ["O", "2i", 0.113, 0.8384, 0.3448], ["O", "2i", 0.1698, 0.9377, 0.9218], ["O", "2i", 0.1749, 0.3303, 0.9276], ["O", "2i", 0.213, 0.5432, 0.5918], ["O", "2i", 0.3098, 0.8872, 0.6093], ["O", "2i", 0.357, 0.2122, 0.6687], ["O", "2i", 0.4465, 0.085, 0.1543], ["O", "2i", 0.4691, 0.5183, 0.2169]]}}, "notes_on_the_results": {"notes": ["Through its 6 O, Fe shares an edge with 1 Fe, and corners with 6 P. Through its 4 O, P1 shares corners with 2 Fe and 2 P (P–O–P 132 to 137°). Through its 4 O, P2 shares corners with 1 Fe and 2 P (P–O–P 129 to 132°). Through its 4 O, P3 shares corners with 3 Fe and 2 P (P–O–P 129 to 137°).", "The crystal lies 59 meV per atom above another structure of this formula, a measured one (COD 1520966) in space group Cc. That structure has a formation energy of −2.302 eV per atom and 12.3 Å³ per atom, and is listed with 78 atoms in its primitive cell. On its own mesh of k-points, that structure's gap is 3.1 eV in r²SCAN+U (a full calculation may find another magnetic order, and a gap that differs by about 1 eV).", "Occupations of the d shells' natural orbitals, out of 1 for each spin, with U = 2.5 eV on Fe: Fe, majority 1.00, 0.99 × 4 and minority 0.23, 0.18, 0.11, 0.10, 0.08."]}, "run_times": {"relaxation_and_ground_state": ["The learned potential PET-OMat, first guess at the structure, which DFT may not use (26 atoms): 12 s on 4 vCPUs (AMD EPYC).", "r²SCAN+U single point, 27 runs (spin-polarised): from 6 s (52 atoms, 12 k-points, light settings) to 60 s (52 atoms, 72 k-points) on 16 vCPUs (AMD EPYC), summing to 5.8 min.", "r²SCAN+U single point (26 atoms, 3×3×3 k-mesh, light settings): 14 s on 4 vCPUs (AMD EPYC).", "r²SCAN+U relaxation (26 atoms, 36 k-points, spin-polarised, 9 steps): 25 s on 16 vCPUs (AMD EPYC).", "r²SCAN+U single point with band energies, 2 runs (52 atoms, 72 k-points, spin-polarised): 54 s (bands at 39 k-points) and 2.2 min (bands at 77 k-points) on 16 vCPUs (AMD EPYC).", "Together these used 2.5 vCPU-hours."]}}